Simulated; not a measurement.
{"formula": "C5H6AgN3O3", "space_group": "P1", "property": "one free layer's structure and bands, and the energy to peel it off the crystal", "method": {"name": "r²SCAN+rVV10, with HSE06 for the gap that is marked so", "program": "dft", "known_error": "In our tests its exfoliation energies lay within the wide scatter of measurements for three crystals and 35% under the one measurement for a fourth, the gaps of 11 monolayers were on average a fifth narrower than tunnelling spectra give on a substrate (which itself narrows them), and the ionisation energies of three dichalcogenides were within 0.15 eV of the usual values on a substrate, so that with the narrow gaps their affinities came out 0.4 to 0.6 eV too large, while wide-gap BN's ionisation energy was 1.5 eV too small. Those tests were all without HSE06."}, "notes": ["The layers touch through hydrogen atoms and may be held by hydrogen bonds, which hold none of the crystals in our tests.", "The layer is polar, so its ionisation energies and affinities are for its lower face and then its upper one, by the heights in its structure.", "The layer's values leave out spin–orbit coupling.", "The shortest contact between the crystal's layers is O–H.", "The layer was relaxed with about 14 Å of vacuum between its images, keeping its symmetry, and wasn't tested for distortions or unstable vibrations. Its cell is converged to about 0.3% by its stress, with any steps made between relaxations in fixed cells.", "The space group and the ground state are the bulk crystal's, as are the sizes of the errors in the later notes, though their warnings about the method hold for the layer too.", "The remaining notes are on the crystal's structure and ground state.", "r²SCAN+rVV10 puts Cu's and Ag's filled d levels too high, so such a compound's gap is typically 0.6 to 1.1 eV too narrow, and can close."], "caution": "Some of these results are doubtful; see the notes after them.", "structure": {"free_layer": {"layer_group_in_its_standard_setting": "p1", "cell": {"a": 10.416, "b": 10.895, "gamma": 111.81}, "columns": ["element", "x", "y", "height_Å"], "atoms": [["Ag", 0.4459, 0.9657, -2.141], ["Ag", 0.4789, 0.4543, -0.86], ["Ag", 0.4485, 0.0415, 0.633], ["Ag", 0.9634, 0.9496, 1.188], ["C", 0.18, 0.4954, -3.213], ["C", 0.1112, 0.5824, -3.176], ["C", 0.3239, 0.5459, -3.101], ["C", 0.1859, 0.7167, -3.023], ["C", 0.3912, 0.6821, -2.959], ["C", 0.72, 0.2127, -1.693], ["C", 0.7428, 0.0099, -1.566], ["C", 0.8591, 0.2777, -1.398], ["C", 0.8835, 0.0678, -1.286], ["C", 0.9421, 0.2055, -1.183], ["C", 0.189, 0.7822, 0.213], ["C", 0.1125, 0.6473, 0.236], ["C", 0.1786, 0.5607, 0.489], ["C", 0.3909, 0.7477, 0.664], ["C", 0.3211, 0.6111, 0.731], ["C", 0.6973, 0.3016, 1.542], ["C", 0.7268, 0.1055, 1.961], ["C", 0.8301, 0.3745, 1.982], ["C", 0.9135, 0.3088, 2.427], ["C", 0.8609, 0.1711, 2.428], ["O", 0.4127, 0.1924, -2.722], ["O", 0.2079, 0.1998, -2.522], ["O", 0.2447, 0.0264, -1.856], ["O", 0.883, 0.7028, -1.754], ["O", 0.7212, 0.5116, -1.358], ["O", 0.6774, 0.6911, -1.175], ["O", 0.3734, 0.2364, 0.469], ["O", 0.1994, 0.2626, 1.474], ["O", 0.2209, 0.0717, 1.507], ["O", 0.873, 0.7205, 1.591], ["O", 0.7088, 0.7944, 1.96], ["O", 0.6648, 0.583, 2.008], ["N", 0.4006, 0.464, -3.049], ["N", 0.324, 0.7654, -2.916], ["N", 0.2893, 0.1407, -2.372], ["N", 0.6633, 0.0806, -1.763], ["N", 0.7615, 0.6361, -1.429], ["N", 0.9596, 0.9876, -1.062], ["N", 0.3258, 0.8307, 0.415], ["N", 0.3929, 0.5285, 0.988], ["N", 0.2638, 0.1905, 1.152], ["N", 0.6469, 0.1691, 1.528], ["N", 0.7475, 0.6986, 1.855], ["N", 0.9387, 0.0957, 2.84], ["H", 0.4899, 0.4976, -3.575], ["H", 0.1243, 0.3898, -3.318], ["H", 0.9996, 0.5475, -3.24], ["H", 0.3444, 0.367, -3.236], ["H", 0.1353, 0.787, -2.953], ["H", 0.5028, 0.7241, -2.843], ["H", 0.6518, 0.2657, -1.862], ["H", 0.6939, 0.9031, -1.615], ["H", 0.9141, 0.8934, -1.424], ["H", 0.0592, 0.0276, -1.393], ["H", 0.8998, 0.3846, -1.325], ["H", 0.0508, 0.2533, -0.939], ["H", 0.1415, 0.8534, 0.009], ["H", 0.0025, 0.6127, 0.044], ["H", 0.1218, 0.4547, 0.507], ["H", 0.5019, 0.7899, 0.822], ["H", 0.6298, 0.3499, 1.187], ["H", 0.3311, 0.4382, 1.345], ["H", 0.4829, 0.5696, 1.514], ["H", 0.684, 0.9983, 1.929], ["H", 0.8653, 0.4814, 1.981], ["H", 0.0176, 0.3631, 2.781], ["H", 0.0374, 0.1526, 3.08], ["H", 0.8919, 0.0305, 3.575]], "relaxed_in": "r²SCAN+rVV10"}, "bulk_crystal": {"cell": {"a": 7.234, "b": 10.241, "c": 10.851, "alpha": 69.73, "beta": 72.23, "gamma": 90.59}, "sites": [["Ag", "1a", -0.0131, 0.0073, 0.0143], ["Ag", "1a", 0.0942, 0.4891, 0.9507], ["Ag", "1a", 0.3888, 0.514, 0.4822], ["Ag", "1a", 0.5578, 0.4804, 0.9228], ["C", "1a", 0.0045, 0.7045, 0.693], ["C", "1a", 0.1315, 0.3622, 0.3688], ["C", "1a", 0.1318, 0.4333, 0.2335], ["C", "1a", 0.1657, 0.2218, 0.4053], ["C", "1a", 0.1821, 0.2355, 0.1773], ["C", "1a", 0.1908, 0.1586, 0.3084], ["C", "1a", 0.3739, 0.8973, 0.8454], ["C", "1a", 0.3922, 0.9536, 0.7044], ["C", "1a", 0.409, 0.7589, 0.8994], ["C", "1a", 0.4467, 0.8709, 0.6251], ["C", "1a", 0.4847, 0.735, 0.6859], ["C", "1a", 0.6481, 0.4255, 0.1921], ["C", "1a", 0.6559, 0.2227, 0.1439], ["C", "1a", 0.6734, 0.3565, 0.3204], ["C", "1a", 0.68, 0.1463, 0.2701], ["C", "1a", 0.688, 0.2132, 0.3599], ["C", "1a", 0.8547, 0.8838, 0.8252], ["C", "1a", 0.886, 0.924, 0.6832], ["C", "1a", 0.9048, 0.7541, 0.8935], ["C", "1a", 0.9604, 0.8327, 0.6171], ["O", "1a", 0.0492, 0.2619, 0.9075], ["O", "1a", 0.1871, 0.2291, 0.7138], ["O", "1a", 0.2449, 0.4309, 0.7299], ["O", "1a", 0.4505, 0.7675, 0.3777], ["O", "1a", 0.3995, 0.6954, 0.223], ["O", "1a", 0.4835, 0.9174, 0.1711], ["O", "1a", 0.5249, 0.2556, 0.8671], ["O", "1a", 0.7059, 0.2262, 0.6801], ["O", "1a", 0.7375, 0.427, 0.7031], ["O", "1a", 0.9183, 0.6917, 0.4063], ["O", "1a", 0.88, 0.7215, 0.2079], ["O", "1a", 0.9723, 0.9012, 0.2488], ["N", "1a", 0.0993, 0.4308, 0.4628], ["N", "1a", 0.1546, 0.371, 0.1408], ["N", "1a", 0.1609, 0.3058, 0.7825], ["N", "1a", 0.3209, 0.9749, 0.9317], ["N", "1a", 0.4442, 0.7932, 0.2571], ["N", "1a", 0.4651, 0.6803, 0.8212], ["N", "1a", 0.6397, 0.3603, 0.1059], ["N", "1a", 0.6561, 0.3038, 0.7498], ["N", "1a", 0.6797, 0.4326, 0.4048], ["N", "1a", 0.7803, 0.9704, 0.8998], ["N", "1a", 0.9236, 0.7709, 0.2882], ["N", "1a", 0.9785, 0.6667, 0.8292], ["H", "1a", 0.0221, 0.3664, 0.5613], ["H", "1a", 0.0626, 0.6302, 0.6451], ["H", "1a", 0.034, 0.5194, 0.4355], ["H", "1a", 0.1084, 0.5428, 0.2004], ["H", "1a", 0.1714, 0.1649, 0.5087], ["H", "1a", 0.1989, 0.1895, 0.099], ["H", "1a", 0.2181, 0.0502, 0.3322], ["H", "1a", 0.3534, 0.933, 0.0215], ["H", "1a", 0.3649, 0.0608, 0.6596], ["H", "1a", 0.383, 0.0773, 0.8834], ["H", "1a", 0.3961, 0.7116, 1.0085], ["H", "1a", 0.4602, 0.9097, 0.516], ["H", "1a", 0.5331, 0.6686, 0.6262], ["H", "1a", 0.63, 0.536, 0.1604], ["H", "1a", 0.6454, 0.1736, 0.0722], ["H", "1a", 0.7221, 0.3776, 0.4873], ["H", "1a", 0.6665, 0.9217, 0.9897], ["H", "1a", 0.6923, 0.0354, 0.2961], ["H", "1a", 0.7072, 0.1564, 0.4592], ["H", "1a", 0.7619, 0.5289, 0.3496], ["H", "1a", 0.7408, 0.0587, 0.8396], ["H", "1a", 0.8481, 0.0243, 0.6273], ["H", "1a", 0.8876, 0.7217, 1.0031], ["H", "1a", 0.9805, 0.8575, 0.508]], "relaxed_in": "r²SCAN+rVV10", "starting_structure": "a measured one from the Crystallography Open Database"}}, "values": {"exfoliation_energy_meV_per_Å2": 20.8, "exfoliation_energy_meV_per_atom": 30, "exfoliation_energy_without_relaxing_the_layer_meV_per_Å2": 25.4, "layer_band_gap_eV": 2.77, "layer_gap_is_direct": true, "layer_valence_top_at": "Γ", "layer_conduction_bottom_at": "Γ", "layer_band_gap_hse06_eV": 3.78, "layer_ionisation_energy_eV": [5.31, 5.17], "layer_electron_affinity_eV": [2.54, 2.4], "layer_step_in_vacuum_level_eV": 0.14, "layer_magnetic_order": "none", "layer_thickness_between_outermost_nuclei_Å": 7.15, "layer_strain_when_freed_percent": {"least": -1.0, "greatest": 2.2}, "layer_spacing_in_the_crystal_Å": 6.83, "shortest_contact_between_layers_Å": 2.0}, "ground_state": {"method": "r²SCAN+rVV10", "program": "dft", "energy_above_hull_meV_per_atom": 424, "magnetic_order": "none"}, "notes_on_the_results": {"notes": ["The layer changes its shape when it's freed, with atoms moving by up to 1.2 Å.", "Where the edges lie is less sure than the gap, since other valleys may come close.", "In HSE06, by the DFT code, at the same positions and without spin–orbit coupling or a dipole correction, the layer's gap is 3.78 eV, direct or nearly so. The crystal's gap in HSE06 is 3.64 eV."]}, "run_times": {"this_property": ["r²SCAN+rVV10 single point, 9 runs (72 atoms): from 21 s (9 k-points, cell with vacuum) to 43 s (36 k-points) on 16 vCPUs (AMD EPYC), summing to 5.6 min.", "r²SCAN+rVV10 relaxation in a fixed cell, 7 runs (72 atoms): from 2.2 min (9 k-points, cell with vacuum, 12 steps) to 5.7 min (9 k-points, cell with vacuum, 27 steps) on 16 vCPUs (AMD EPYC), summing to 24 min.", "r²SCAN+rVV10 single point with band energies, 2 runs (72 atoms, 9 k-points, bands at 29 k-points, cell with vacuum): 1.8 to 2.0 min each on 16 vCPUs (AMD EPYC).", "HSE06 single point with band energies (72 atoms, 4 k-points, bands at 1 k-point, cell with vacuum): 68 s on 32 vCPUs (AMD EPYC).", "HSE06 single point (72 atoms, 12 k-points): 44 s on 32 vCPUs (AMD EPYC).", "Together these used 10 vCPU-hours."]}}